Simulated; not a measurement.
{"title": "Au dissolved in CsCl-type RuSi", "series": ["Au in silicides, between the sites", "Au in silicides, on a metal's site", "Au in silicides, on a non-metal's site", "Guests in CsCl-type RuSi, between the sites", "Guests in CsCl-type RuSi, on the Ru site", "Guests in CsCl-type RuSi, on the Si site"], "method": "Plane-wave PAW DFT in our DFT code, in a neutral periodic cell of the ideal crystal, of fixed size, at 0 K, with no zero-point energy or spin–orbit coupling. The learned potential PET-OMat-S 1.0 proposed starting structures, and gives none of the values. r²SCAN relaxed them with quicker settings: a 2×2×2 k-mesh, a smearing of 0.2 eV, coarser grids, larger cores for a host's late metals, and plane waves that fade out around 390 eV. r²SCAN's energies are single points at those structures, on a 6×6×6 mesh (interpolated from a coarser one) with that cutoff at 450 eV and a search for lower electronic and magnetic states, and are extrapolated from a smearing of 0.1 eV to none. PBEsol, RPBE and optB86b-vdW gave single points on the coarse mesh, with spin only where r²SCAN has moments and with those structures stretched to each one's own lattice, and take r²SCAN's correction for the mesh.", "definitions": "A solution energy is that of putting one guest atom in the crystal, and is positive where that costs energy. The guest comes from face-centred cubic Au. A removed host atom goes to a reservoir at either of two limits. Each is where the host meets that pure element (hexagonal close-packed Ru; diamond-cubic Si) or, if that comes first, where the other element's vacancies cost nothing. Each method has its own limits, which are named as in r²SCAN. These are outer bounds, which ignore antisites, the host's other compounds and any that the guest would form. A relaxation volume is by how much the defect would swell a free crystal, from the cell's pressure. The strain energy is roughly what that swelling would take off the solution energy, and hasn't been taken off. A route's highest saddle includes the making of any vacancy, and so is its activation energy in equilibrium, along its easiest direction. Routes and sites that aren't listed aren't compared, and may be lower.", "known_errors": "These solution energies haven't been checked against measurements. Interstitials' barriers in compounds haven't been checked against measurements. In compounds, activation energies were on average 51% off the measured ones, and 9 of 10 were too high. That misses our mark for the values. In tests, a final mesh 1.6 times as dense moved 9 solution energies by 0.03 eV on average (0.9% of their size, and 0.06 eV at most). Cells of twice the size moved 15 solution energies by 0.05 eV on average (1.4% of their size, and 0.19 eV at most). VASP in our DFT code's place moved 9 solution energies by 0.01 eV on average (0.3% of their size, and 0.03 eV at most).", "doubts": ["Some of these results are doubtful; see the notes after them."], "host": {"name": "CsCl-type RuSi", "structure": "CsCl type", "space_group": "Pm-3m (221)", "r²SCAN lattice constants, Å": [2.914, 2.914, 2.914], "r²SCAN bulk modulus, GPa": 279, "supercell": "108 sites, at least 12.36 Å from their images", "formation energy, eV per atom": {"r²SCAN": -0.65, "PBEsol": -0.71, "RPBE": -0.6, "optB86b-vdW": -0.59}, "r²SCAN mean Bader charges, e": {"Ru": -0.78, "Si": 0.78}, "r²SCAN chemical potentials, in eV from the pure elements'": {"Si-rich": {"Ru": -1.3, "Si": 0.0}}}, "sites": {"on the Ru site": {"solution energy, eV": {"against pure Ru": {"r²SCAN": 4.03, "PBEsol": 3.5, "RPBE": 3.49, "optB86b-vdW": 3.47}, "Ru-rich (where Si vacancies cost nothing)": {"r²SCAN": 3.0, "PBEsol": 2.99, "RPBE": 2.76, "optB86b-vdW": 2.89}, "Si-rich": {"r²SCAN": 2.73, "PBEsol": 2.07, "RPBE": 2.29, "optB86b-vdW": 2.29}}, "agreement": "r²SCAN, PBEsol, RPBE and optB86b-vdW put its value against pure Ru from 3.47 to 4.03 eV, a spread of 14% of r²SCAN's value.", "in r²SCAN": {"guest's nearest atoms' distances, Å": {"Si": [2.64, 2.64, 2.64, 2.64, 2.64, 2.64, 2.64, 2.64], "Ru": [2.89, 2.89, 2.89, 2.89, 2.89, 2.89]}, "guest's Bader charge, e": -0.82, "guest's Bader volume, Å³": 17.0, "guest's moment, μB": 0.0, "relaxation volume, Å³": 7.8, "those distances in the perfect crystal, Å": {"Si": [2.52, 2.52, 2.52, 2.52, 2.52, 2.52, 2.52, 2.52], "Ru": [2.91, 2.91, 2.91, 2.91, 2.91, 2.91]}, "guest's distance from the site, Å": 0.0, "largest move of a host atom, Å": 0.12, "strain energy of the fixed cell, eV": 0.04, "atoms around the guest (x y z from it, Å)": "Si 1.52 1.52 1.52; Si 1.52 -1.53 1.52; Si 1.52 1.52 -1.52; Si -1.53 1.52 1.52; Si -1.53 -1.53 1.52; Si 1.52 -1.53 -1.52; Si -1.53 -1.52 -1.52; Si -1.53 1.53 -1.53; Ru 2.89 0.00 0.00; Ru 0.00 2.89 0.00; Ru -2.89 0.00 0.00; Ru 0.00 -2.89 0.00; Ru 0.00 0.00 2.89; Ru 0.00 0.00 -2.89"}}, "on the Si site": {"solution energy, eV": {"against pure Si": {"r²SCAN": 2.73, "PBEsol": 2.82, "RPBE": 2.63, "optB86b-vdW": 2.57}, "Ru-rich (where Si vacancies cost nothing)": {"r²SCAN": 2.46, "PBEsol": 1.9, "RPBE": 2.16, "optB86b-vdW": 1.96}, "Si-rich": {"r²SCAN": 2.73, "PBEsol": 2.82, "RPBE": 2.63, "optB86b-vdW": 2.57}}, "agreement": "r²SCAN, PBEsol, RPBE and optB86b-vdW put its value against pure Si from 2.57 to 2.82 eV, a spread of 9% of r²SCAN's value.", "in r²SCAN": {"guest's nearest atoms' distances, Å": {"Ru": [2.64, 2.64, 2.64, 2.64, 2.64, 2.64, 2.64, 2.64], "Si": [2.91, 2.91, 2.91, 2.91, 2.91, 2.91]}, "guest's Bader charge, e": -0.4, "guest's Bader volume, Å³": 15.1, "guest's moment, μB": 0.0, "relaxation volume, Å³": 6.6, "those distances in the perfect crystal, Å": {"Ru": [2.52, 2.52, 2.52, 2.52, 2.52, 2.52, 2.52, 2.52], "Si": [2.91, 2.91, 2.91, 2.91, 2.91, 2.91]}, "guest's distance from the site, Å": 0.0, "largest move of a host atom, Å": 0.12, "strain energy of the fixed cell, eV": 0.03, "atoms around the guest (x y z from it, Å)": "Ru -1.53 -1.52 -1.53; Ru -1.53 -1.52 1.53; Ru -1.52 1.53 1.53; Ru 1.52 1.52 1.53; Ru 1.53 1.52 -1.53; Ru -1.52 1.53 -1.53; Ru 1.52 -1.53 -1.53; Ru 1.52 -1.53 1.53; Si 0.00 0.00 2.91; Si 0.00 0.00 -2.91; Si 2.91 0.00 0.00; Si 0.00 -2.91 0.00; Si 0.00 2.91 0.00; Si -2.91 0.00 0.00"}}, "added, as an interstitial": {"solution energy, eV": {"r²SCAN": 8.67, "PBEsol": 8.47, "RPBE": 7.85, "optB86b-vdW": 7.9}, "agreement": "r²SCAN, PBEsol, RPBE and optB86b-vdW put it from 7.85 to 8.67 eV, a spread of 9% of r²SCAN's value.", "in r²SCAN": {"form": "The guest is on a site of Si, 0.18 Å from its centre. An atom of Si (2.6 Å from the guest) lies off the sites, 2.12 Å from an atom of Si.", "guest's nearest atoms' distances, Å": {"Si": [2.6, 2.72, 2.96, 3.0, 3.0, 3.0, 3.01], "Ru": [2.68, 2.68, 2.69, 2.69, 2.7, 2.7, 2.72, 2.72]}, "guest's moment, μB": 0.0, "relaxation volume, Å³": 30.3, "atoms around the guest (x y z from it, Å)": "Si 2.25 -1.29 0.00; Ru 1.36 1.66 -1.61; Ru 1.36 1.66 1.61; Ru 1.21 -1.43 1.93; Ru 1.21 -1.43 -1.93; Ru -1.68 -1.43 -1.55; Ru -1.68 -1.43 1.55; Si -0.05 -2.72 0.00; Ru -1.62 1.59 1.51; Ru -1.62 1.59 -1.51; Si 2.87 0.74 0.00; Si -0.19 0.15 2.99; Si -0.19 0.15 -2.99; Si -0.14 3.00 0.00; Si -3.01 0.06 0.00", "strain energy of the fixed cell, eV": 0.6}}}, "compared": {"Ru-rich (where Si vacancies cost nothing)": {"lowest of these sites": {"r²SCAN": "Si site", "PBEsol": "Si site", "RPBE": "Si site", "optB86b-vdW": "Si site"}, "each route's highest saddle over the guest on its lowest site, eV": {"as an interstitial": {"r²SCAN": 7.36, "PBEsol": 7.67, "RPBE": 6.8, "optB86b-vdW": 7.03}, "by Ru vacancies": {"r²SCAN": 4.86, "PBEsol": 6.0, "RPBE": 4.8, "optB86b-vdW": 5.45}, "by Si vacancies": {"r²SCAN": 2.38, "PBEsol": 2.44, "RPBE": 2.0, "optB86b-vdW": 2.07}}, "lowest of these routes": {"r²SCAN": "by Si vacancies", "PBEsol": "by Si vacancies", "RPBE": "by Si vacancies", "optB86b-vdW": "by Si vacancies"}}, "Si-rich": {"lowest of these sites": {"r²SCAN": "Ru site", "PBEsol": "Ru site", "RPBE": "Ru site", "optB86b-vdW": "Ru site"}, "each route's highest saddle over the guest on its lowest site, eV": {"as an interstitial": {"r²SCAN": 7.09, "PBEsol": 7.5, "RPBE": 6.66, "optB86b-vdW": 6.7}, "by Ru vacancies": {"r²SCAN": 4.05, "PBEsol": 3.99, "RPBE": 3.73, "optB86b-vdW": 3.92}, "by Si vacancies": {"r²SCAN": 2.66, "PBEsol": 4.11, "RPBE": 2.81, "optB86b-vdW": 2.95}}, "lowest of these routes": {"r²SCAN": "by Si vacancies", "PBEsol": "by Ru vacancies", "RPBE": "by Si vacancies", "optB86b-vdW": "by Si vacancies"}}}, "notes_on_the_results": {"doubts": ["In r²SCAN the guest and a vacancy on the Ru sites still attract by 0.47 eV when 5.05 Å apart. If that comes from the cell's size, that site's solution, binding and activation energies are off by up to as much.", "In r²SCAN the guest and a vacancy on the Si sites still repel by 0.43 eV when 5.05 Å apart. If that comes from the cell's size, that site's solution, binding and activation energies are off by up to as much.", "The route as an interstitial has doubts, which its own record lists.", "The route by Ru vacancies has doubts, which its own record lists.", "The route by Si vacancies has doubts, which its own record lists."]}, "run_times": ["r²SCAN relaxation of the perfect supercell, in our DFT code (108 atoms): 90 s on 16 vCPUs (Intel Xeon).", "r²SCAN single points at the full cutoff, on the fine mesh with a search for lower electronic states, and on the coarse mesh, in our DFT code, 6 runs (108 to 109 atoms): 42 to 55 s each on one H100.", "single points in PBEsol, RPBE, optB86b-vdW, in our DFT code, 4 runs (108 to 109 atoms): 11 to 19 s each on one H100.", "relaxations of a reference crystal or molecule in each functional, in our DFT code, 8 runs (1 to 8 atoms): 6 to 14 s each on 8 vCPUs (AMD EPYC, Intel Xeon).", "a search for single sites' forms with the learned potential PET-OMat-S 1.0, which only proposes structures, 2 runs (108 atoms): 56 to 92 s each on 4 vCPUs (AMD EPYC).", "r²SCAN relaxations of one site, in our DFT code, 2 runs (108 atoms): 54 s each on 8 vCPUs (AMD EPYC 9755).", "a search for forms and paths with the learned potential PET-OMat-S 1.0, which only proposes structures (109 atoms): 2,885 s on 8 vCPUs (Intel Xeon).", "a stretch of the search for the lowest path, which is many r²SCAN relaxations and elastic bands, in our DFT code (109 atoms): 879 s on one H100."]}